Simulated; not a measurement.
{"formula": "Zr5Ge3", "space_group": "P6_3/mcm", "property": "relaxed structure and ground state", "method": {"name": "rev-vdW-DF2", "program": "VASP 6.6.1", "in_general": "The crystal is relaxed with density functional theory in VASP, a plane-wave PAW code, using rev-vdW-DF2, a nonlocal van der Waals functional, with spin. DFT starts from a learned potential's guess (PET-MAD or PET-OMat) where that lies near the starting structure, and from the starting structure too where the guess goes far. A few collinear magnetic orders are tried wherever a moment survives, and the relaxation keeps the starting symmetry unless such an order lowers it. All this is at 0 K, for perfectly ordered crystals, without zero-point energy, spin–orbit coupling or a Hubbard U. VASP gives the energies, forces and stresses, and our own optimiser moves the atoms and the cell, with the stress corrected for the finite cutoff."}, "structure": {"cell": {"a": 8.06, "c": 5.589}, "sites": [["Zr", "4d", "1/3", "2/3", 0], ["Zr", "6g", 0.2529, 0, 0.25], ["Ge", "6g", 0.6118, 0, 0.25]], "relaxed_in": "rev-vdW-DF2", "starting_structure": "a calculated one from the Materials Project", "before_relaxation": {"space_group": "P6_3/mcm", "cell": {"a": 8.077, "c": 5.62}, "sites": [["Zr", "4d", "1/3", "2/3", 0], ["Zr", "6g", 0.2541, 0, 0.25], ["Ge", "6g", 0.6119, 0, 0.25]]}}, "values": {"volume_Å3_per_atom": 19.65, "density_g_per_cm3": 7.12, "formation_energy_eV_per_atom": -0.829, "band_gap_eV": 0.0, "magnetic_order": "none"}, "notes_on_the_results": {"notes": ["Relaxed Zr₅Ge₃: space group P6_3/mcm, 16 atoms in the primitive cell, 19.65 Å³ per atom, 7.12 g/cm³", "Neighbours: Zr1 has 8 Zr (2 at 2.79 and 6 at 3.37 Å) and 6 Ge at 2.86 Å. Zr2 has 5 Ge (2 at 2.75, 1 at 2.89 and 2 at 3.00 Å) and 10 Zr (4 at 3.37, 4 at 3.46 and 2 at 3.53 Å). Ge has 9 Zr at 2.75 to 3.00 Å. The shortest Ge–Ge distance is 3.32 Å.", "Formation energy: −0.829 eV per atom, from hcp Zr (space group P6_3/mmc) and Ge (space group Fd-3m).", "Magnetism: no moments. No lower state came from starting with parallel spins.", "Band gap (rev-vdW-DF2): none, so it is a metal. The density of states at the Fermi level, averaged over about 0.1 eV, is 0.48 per eV per atom."]}, "run_times": {"this_calculation": ["VASP, rev-vdW-DF2 single point, 4 runs (16 atoms): from 89 s (36 k-points, spin-polarised, light settings) to 2.5 min (96 k-points, spin-polarised, light settings) on 32 vCPUs, summing to 7.9 min.", "The learned potential PET-OMat, finite-difference Hessian to precondition DFT's relaxation, 2 runs (16 atoms): 9 to 10 s each on 4 vCPUs (AMD EPYC).", "VASP, rev-vdW-DF2 relaxation, 2 runs (16 atoms): 5.1 min (96 k-points, 4 steps) and 5.7 min (175 k-points, 3 steps) on 32 vCPUs.", "VASP, rev-vdW-DF2 single point with band energies (16 atoms, 175 k-points, bands at 68 k-points): 4.6 min on 32 vCPUs (Intel Xeon).", "Together these used 12 vCPU-hours."]}}